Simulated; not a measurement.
{"formula": "LaYAgAu", "space_group": "F-43m", "property": "relaxed structure and formation energy", "method": {"name": "r²SCAN", "program": "our DFT code", "known_error": "On alloys and other crystals with few anions or none in our tests, it missed measured formation enthalpies by 0.05 eV per atom and volumes by 1.5% on average. Its competing phases and elements may have used any of our builds. Put on one zero, their energies agreed within 0.13 meV per atom in nine of ten, but about one magnetic run in fifty ended in another state."}, "notes": ["A learned potential took the relaxation's first steps, and DFT finished it. No distortion of lower symmetry was looked for, except any that an order of spins or orbitals brings, so the crystal may be unstable against one.", "The values with spin–orbit coupling rest on a further run, with no atom moved. All the others leave it out. In our tests on six compounds, our DFT code and VASP differed by 0.01 eV per atom on average in the coupling's effect on the formation energy.", "The hull is built from a list of measured and predicted phases of these elements, in the same method. Most of those were relaxed by a learned potential and then loosely by DFT, which in a few left the potential's cell as it was.", "In our tests the cohesive energies of 22 transition metals missed by 0.4 eV per atom on average, and a compound carries its elements' errors in proportion.", "The states at the Fermi level are averaged over about 0.1 eV.", "The formation energy is relative to double hcp La, hcp Y (ferromagnetic in r²SCAN, unlike the real metal; the moments lower that metal by about 40 meV per Y atom), fcc Ag and fcc Au.", "Our list of phases has no other structure of this formula, so none was compared."], "structure": {"cell": {"a": 7.407}, "sites": [["La", "4a", 0, 0, 0], ["Y", "4b", 0.5, 0.5, 0.5], ["Ag", "4c", 0.25, 0.25, 0.25], ["Au", "4d", 0.75, 0.75, 0.75]], "relaxed_in": "r²SCAN", "before_relaxation": {"source": "a calculated one from the Open Quantum Materials Database", "space_group": "F-43m", "cell": {"a": 7.433}, "sites": [["La", "4a", 0, 0, 0], ["Y", "4b", 0.5, 0.5, 0.5], ["Ag", "4c", 0.25, 0.25, 0.25], ["Au", "4d", 0.75, 0.75, 0.75]]}}, "values": {"formation_energy_eV_per_atom": -0.561, "energy_above_hull_meV_per_atom": 51, "cohesive_energy_eV_per_atom": 4.15, "band_gap_eV": 0.0, "states_at_fermi_level_per_eV_per_atom": 0.61, "unenhanced_sommerfeld_coefficient_mJ_per_K2_per_mol_of_atoms": 1.45, "density_g_per_cm3": 8.71, "volume_Å3_per_atom": 25.4, "magnetic_order": "none", "formation_energy_with_spin_orbit_eV_per_atom": -0.578, "band_gap_with_spin_orbit_eV": 0.0, "states_at_fermi_level_with_spin_orbit_per_eV_per_atom": 0.58, "dimensions_of_bonding": 3, "is_polar": false, "nearest_neighbours_Å": {"La–Ag": 3.21, "La–Au": 3.21, "Y–Ag": 3.21}, "neighbours": {"La": "4 Ag at 3.21 Å, 4 Au at 3.21 Å and 6 Y at 3.70 Å", "Y": "4 Ag at 3.21 Å, 4 Au at 3.21 Å and 6 La at 3.70 Å", "Ag": "4 Y at 3.21 Å, 4 La at 3.21 Å and 6 Au at 3.70 Å", "Au": "4 La at 3.21 Å, 4 Y at 3.21 Å and 6 Ag at 3.70 Å"}, "lowest_mixture_of_other_formulas": [{"formula": "La4Ag3Au", "space_group": "Pm", "share_of_atoms": 0.5, "formation_energy_eV_per_atom": -0.427, "structure_is_from": "OQMD"}, {"formula": "YAu", "space_group": "Cmcm", "share_of_atoms": 0.375, "formation_energy_eV_per_atom": -0.957, "structure_is_from": "the Materials Project"}, {"formula": "YAg", "space_group": "Pm-3m", "share_of_atoms": 0.125, "formation_energy_eV_per_atom": -0.323, "structure_is_from": "the Materials Project"}], "energy_above_that_mixture_meV_per_atom": 51}, "notes_on_the_results": {"notes": ["No lower state came from starting with parallel or opposed spins."]}, "run_times": {"relaxation_and_ground_state": ["The learned potential PET-MAD, first guess at the structure, which DFT may not use (4 atoms): 10 s on 4 vCPUs (AMD EPYC).", "Our DFT code, r²SCAN single point, 9 runs: from 6 s (4 atoms, 7×7×7 k-mesh, light settings) to 46 s (8 atoms, 216 k-points, spin-polarised, light settings) on 4 vCPUs (Intel Xeon), summing to 2.4 min.", "Our DFT code, r²SCAN relaxation, 2 runs (4 atoms): 10 s (7×7×7 k-mesh, 4 steps) and 16 s (13×13×13 k-mesh, 3 steps) on 4 vCPUs (Intel Xeon).", "Our DFT code, r²SCAN single point with band energies (4 atoms, 432 k-points, bands at 83 k-points): 16 s on 4 vCPUs (Intel Xeon).", "Our DFT code, r²SCAN single point with density of states (4 atoms, 11×11×11 k-mesh): 17 s on 4 vCPUs (Intel Xeon).", "Our DFT code, r²SCAN+SOC single point with density of states (4 atoms, 11×11×11 k-mesh): 8 s on 16 vCPUs (AMD EPYC).", "Together these used 16 vCPU-minutes."]}}